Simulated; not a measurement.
{"formula": "NH6AsO4", "space_group": "I-42d", "property": "Seebeck coefficient against doping and temperature", "of": {"carriers": "electrons"}, "method": {"name": "Boltzmann equation at a constant relaxation time, on HSE06's bands with spin–orbit coupling, as our own script fitted them to its levels and r²SCAN's", "program": "The DFT code and BoltzTraP2 26.3.1", "known_error": "In our only tests with gaps over 1 eV in r²SCAN, on three oxides and TiCoSb, whose gaps reach 2.2 eV, it fell short of all 14 measured coefficients, typically by a third."}, "notes": ["BoltzTraP2 interpolated the bands from 63 k-points that symmetry leaves distinct, and misses further points near the edges by about 2 meV.", "Each mass is that of one parabolic band with as many electrons and the same conductivity or Seebeck coefficient.", "The values without an axis are for grains of all orientations side by side.", "While one sign of carrier conducts, the coefficient depends on how the relaxation time changes with energy, and not on its length. The second set of values has scattering in proportion to the density of states, which in doped crystals missed measurements by more, nearly always falling short, and sometimes had the wrong sign.", "The highest power factor is sought among the dopings of 10¹⁷ to 10²¹ per cm³ that give the coefficient the carriers' own sign, and leave the Fermi level within 0.5 eV of the gap.", "Doping only moves the Fermi level in the static crystal's bands, which is crude at 10²¹ per cm³. Phonon drag and polarons are left out, and whether the crystal can be so doped or so heated isn't calculated.", "The remaining notes are on the crystal's structure and ground state.", "The gap in r²SCAN is typically 20 to 30% too narrow, by our tests."], "caution": "Some of these results are doubtful; see the notes after them.", "values": {"net_doping_per_cm3": [1e+18, 1e+19, 1e+20, 1e+21], "seebeck_coefficient_microvolt_per_K": {"300 K": [-409, -218, -72, null], "600 K": [-500, -304, -129, null], "900 K": [-553, -356, -171, null]}, "seebeck_coefficient_with_scattering_by_density_of_states_microvolt_per_K": {"300 K": [-360, -174, -47, null], "600 K": [-451, -257, -92, null], "900 K": [-503, -307, -127, null]}, "seebeck_coefficient_by_axis_microvolt_per_K": {"a": {"300 K": [-409, -218, -72, null], "600 K": [-500, -304, -129, null], "900 K": [-553, -356, -171, null]}, "c": {"300 K": [-409, -218, -71, null], "600 K": [-500, -304, -128, null], "900 K": [-553, -356, -170, null]}}, "conductivity_over_relaxation_time_1e18_per_ohm_m_s": {"300 K": [0.053, 0.53, 5.1, null], "600 K": [0.052, 0.52, 5.0, null], "900 K": [0.051, 0.51, 4.9, null]}, "conductivity_over_relaxation_time_by_axis_1e18_per_ohm_m_s": {"a": {"300 K": [0.056, 0.56, 5.4, null], "600 K": [0.055, 0.55, 5.3, null], "900 K": [0.053, 0.53, 5.2, null]}, "c": {"300 K": [0.047, 0.47, 4.6, null], "600 K": [0.046, 0.46, 4.5, null], "900 K": [0.045, 0.45, 4.4, null]}}, "fermi_level_above_the_conduction_band_bottom_eV": {"300 K": [-0.06, 0.01, 0.14, null], "600 K": [-0.17, -0.04, 0.13, null], "900 K": [-0.31, -0.12, 0.1, null]}, "conductivity_mass_in_electron_masses": {"300 K": [0.53, 0.53, 0.55, null], "600 K": [0.54, 0.54, 0.56, null], "900 K": [0.56, 0.56, 0.57, null]}, "seebeck_mass_in_electron_masses": {"300 K": [0.52, 0.52, 0.53, null], "600 K": [0.52, 0.53, 0.53, null], "900 K": [0.53, 0.53, 0.53, null]}, "highest_power_factor_over_relaxation_time_1e10_W_per_m_K2_s": {"300 K": 3.0, "600 K": 8.4, "900 K": 15}, "doping_at_that_power_factor_per_cm3": {"300 K": 3e+19, "600 K": 9e+19, "900 K": 2e+20}, "seebeck_coefficient_at_that_power_factor_microvolt_per_K": {"300 K": -129, "600 K": -136, "900 K": -139}, "gap_of_these_bands_eV": 6.32}, "structure": {"cell": {"a": 7.583, "c": 7.798}, "sites": [["N", "4a", 0, 0, 0], ["H", "8d", 0.3451, 0.25, 0.125], ["H", "16e", 0.0194, 0.6104, 0.3245], ["As", "4b", 0, 0, 0.5], ["O", "16e", 0.0916, 0.6604, 0.8718]], "relaxed_in": "r²SCAN", "starting_structure": "a calculated one from the Materials Project"}, "ground_state": {"method": "r²SCAN", "program": "dft", "energy_above_hull_meV_per_atom": 34, "magnetic_order": "none"}, "notes_on_the_results": {"notes": ["The bands are r²SCAN's, corrected by a fit to HSE06's own levels at 36 k-points. Near the edges the fit misses a point that is left out of it by about 3 meV, on average.", "The bands have a gap of 6.32 eV, against a gap of 5.08 eV in r²SCAN with spin–orbit coupling.", "Within 0.3 eV of their bottom, the conduction bands have minima at Γ (one valley).", "A null Seebeck coefficient at one doping is where the Fermi level would lie over 0.5 eV beyond the gap, which wasn't calculated.", "The remaining notes are on the crystal's structure and ground state.", "Learned potentials relaxed some other structures of this formula and put them higher, and DFT didn't calculate them, so one may still be lower."]}, "run_times": {"this_property": ["r²SCAN+SOC single point with band energies, 5 runs (24 atoms, 45 k-points): from 6 s (bands at 4 k-points) to 21 s (bands at 52 k-points) on 16 vCPUs (AMD EPYC), summing to 61 s.", "Gaussian-process model of a hybrid's correction to the bands, 3 runs: 1 to 2 s each on 4 vCPUs (AMD EPYC), summing to 5 s.", "HSE06+SOC single point with band energies, 2 runs (24 atoms, 3×3×3 k-mesh, light settings): 2.5 min (bands at 18 k-points) and 3.9 min (bands at 12 k-points) on 16 vCPUs.", "BoltzTraP2, band interpolation and Boltzmann transport (24 atoms, 26 bands, 63 irreducible k-points): 14 s on 4 vCPUs (AMD EPYC).", "BoltzTraP2, band interpolation and search for valleys (24 atoms, 26 bands, 63 irreducible k-points): 4 s on 4 vCPUs (AMD EPYC).", "Together these used 2.0 vCPU-hours."]}}